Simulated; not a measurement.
{"formula": "In6ReO12", "space_group": "R-3", "property": "band gap and magnetic moments under pressure", "method": {"name": "r²SCAN, from cells of slightly less and more volume with the shape and atoms relaxed, at 0 K", "program": "dft", "known_error": "In our tests of r²SCAN on nine mostly stiff crystals without moments, the gap's dE/d ln V was on average 1.0 eV from the measured one and its dE/dP 7 meV per GPa, though a soft crystal's error per GPa can be many times that, and those tests say nothing of a magnet's slopes."}, "notes": ["The slopes leave out spin–orbit coupling, which can change them.", "The remaining notes are on the crystal's structure and ground state.", "The magnetic orders were compared without spin–orbit coupling, which is strong on Re, and can change which is lowest.", "r²SCAN can choose the wrong magnetic order, or give one to a crystal that really has none."], "caution": "Some of these results are doubtful; see the notes after them.", "structure": {"cell": {"a": 9.528, "c": 8.928}, "sites": [["In", "18f", 0.0329, 0.2482, 0.645], ["Re", "3a", 0, 0, 0], ["O", "18f", 0.0155, 0.177, 0.8838], ["O", "18f", 0.0198, 0.2185, 0.3943]], "relaxed_in": "r²SCAN", "starting_structure": "a calculated one from the Materials Project"}, "values": {"gap_slope_with_pressure_meV_per_GPa": null, "gap_slope_with_log_volume_eV": null, "least_direct_gap_slope_with_log_volume_eV": null, "log_moment_slope_with_log_volume": -0.02, "hydrostatic_bulk_modulus_GPa": 170}, "ground_state": {"method": "r²SCAN", "program": "dft", "energy_above_hull_meV_per_atom": 43, "band_gap_eV": 0.45, "band_gap_with_spin_orbit_eV": 0.36, "magnetic_order": "antiferromagnetic"}, "notes_on_the_results": {"notes": ["With 2% less and more volume (steps of 0.02 in ln V), and the shape and atoms relaxed, in the same magnetic order, the pressure changes by +3.55 and −3.27 GPa, which is a bulk modulus of 170 GPa. Each 1% of volume changes a by 0.35% and c by 0.30%.", "The r²SCAN gap changes by −10 meV when squeezed and by −27 meV when stretched. Those make no single slope. The squeezed side alone gives a dE/d ln V of 0.48 eV and the stretched side −1.36, and neither counts as a result.", "The least direct gap changes by −15 meV when squeezed and by −63 meV when stretched. Those make no single slope. The squeezed side alone gives a dE/d ln V of 0.75 eV and the stretched side −3.15, and neither counts as a result.", "The integral of the spin density's size, which is 0.06 μB per atom, changes by +0.02% when squeezed and by −0.07% when stretched, so d ln m/d ln V is −0.02.", "Its elastic constants didn't settle whether the structure is mechanically stable, and these results are for it with its symmetry kept.", "The remaining notes are on the crystal's structure and ground state.", "Without a U, the gap in r²SCAN of a compound with moments on an open d shell can be several times too narrow."]}, "run_times": {"this_property": ["r²SCAN relaxation in a fixed cell, 5 runs (38 atoms, 80 k-points, spin-polarised): from 22 s (2 steps) to 42 s (4 steps) on 16 vCPUs (AMD EPYC), summing to 2.5 min.", "r²SCAN single point with band energies, 3 runs (38 atoms, 80 k-points, bands at 30 k-points, spin-polarised): 23 to 34 s each on 16 vCPUs (AMD EPYC), summing to 84 s.", "Together these used 62 vCPU-minutes."]}}